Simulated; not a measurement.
{"formula": "Y2NiRh4As3", "space_group": "P-4m2", "property": "plasma frequency and Fermi velocity", "method": {"name": "r²SCAN", "program": "The DFT code and BoltzTraP2 26.3.1", "known_error": "In our tests on 28 metals, its plasma frequencies missed the measured ones by 13% in the median and were mostly too high, most of all in the magnets Fe and FeSn, at 1.7 and 2.6 times the measured."}, "notes": ["BoltzTraP2 interpolated the bands from 135 irreducible k-points. The sums over the Fermi surface are at 300 K, without spin–orbit coupling. The plasma frequency is Drude's, unscreened. All electrons are taken to have one mean free path λ, which isn't calculated. Correlations that make electrons heavier are left out.", "These are the figures of the magnetic order that is given, and can change much with that order.", "The remaining notes are on the crystal's structure and ground state.", "r²SCAN can give a metal moments that are too large, or that the real one lacks, and can choose the wrong order."], "caution": "The crystal's structure or ground state is in some doubt; see the notes after the results.", "values": {"plasma_frequency_eV": 2.61, "rms_fermi_velocity_1e5_m_per_s": 2.94, "resistivity_times_mean_free_path_1e-16_ohm_m2": 24.1, "lowest_plasma_frequency_eV": 2.11, "highest_plasma_frequency_eV": 2.83, "resistivity_times_mean_free_path_along_best_axis_1e-16_ohm_m2": 21.1, "resistivity_times_mean_free_path_along_worst_axis_1e-16_ohm_m2": 33.6, "spin_polarisation_of_current_percent": 29}, "structure": {"cell": {"a": 4.114, "c": 10.063}, "sites": [["Y", "2g", 0, 0.5, 0.2414], ["Ni", "1a", 0, 0, 0], ["Rh", "1c", 0.5, 0.5, 0.5], ["Rh", "1d", 0, 0, 0.5], ["Rh", "2g", 0, 0.5, 0.8735], ["As", "1b", 0.5, 0.5, 0], ["As", "2g", 0, 0.5, 0.6399]], "relaxed_in": "r²SCAN", "starting_structure": "a calculated one from the Alexandria database"}, "ground_state": {"method": "r²SCAN", "program": "dft", "energy_above_hull_meV_per_atom": 53, "magnetic_order": "ferromagnetic", "kind_of_order_is_decided_in_this_method": false}, "notes_on_the_results": {"notes": ["The plasma frequency is 2.83 eV in the ab plane and 2.11 along c, with a root mean square of 2.61.", "The resistivity times λ is 21.1 × 10⁻¹⁶ Ω m² in the ab plane and 33.6 along c, with a harmonic mean of 24.1.", "The mean plasma frequency is 2.10 eV for the majority spin and 1.55 eV for the minority spin, which add in squares. In these sums the two spins have 0.18 and 0.33 states per eV and atom, with root-mean-square velocities of 4.00 and 2.17 × 10⁵ m/s. With one relaxation time, the current's spin polarisation is 29%, in favour of the majority spin.", "The remaining notes are on the crystal's structure and ground state.", "The magnetic order is undecided, since the lowest states are too close to rank with confidence."]}, "run_times": {"this_property": ["r²SCAN single point with band energies, 3 runs (10 atoms, 864 k-points, spin-polarised): from 35 s (bands at 56 k-points) to 89 s (bands at 320 k-points) on 16 vCPUs (AMD EPYC), summing to 2.8 min.", "BoltzTraP2, band interpolation and Boltzmann transport, 2 runs (10 atoms, 16 bands): 5 s (56 irreducible k-points) and 5 s (135 irreducible k-points) on 4 vCPUs (AMD EPYC).", "Together these used 45 vCPU-minutes."]}}